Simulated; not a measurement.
{"film": "amorphous In–Ga oxide (In:Ga = 1:1)", "defect": "a doubly ionised oxygen vacancy", "series": "Oxygen vacancies in whole cells of amorphous In–Ga–Zn oxides, from film to film", "method": "Plane-wave PAW DFT in our DFT code, at the one k-point (¼, ¼, ¼) and at the film's own fixed lattice. r²SCAN found the structures, with the middle of a smooth cutoff at 330 eV in the searches and then at 540 eV. HSE06, DD-PBE0 and HISS are single points at those structures, at 510 eV. DD-PBE0 has 1/ε∞ = 0.275 of exact exchange, by the film's calculated ε∞, and HISS is a double range-separated hybrid. An even number of electrons was relaxed without spin, and then tested for a lower magnetic state in r²SCAN, but not in the hybrids. \"HSE06, relaxed\" has each structure converged again in HSE06. The search alone was at the k-point (½, ½, ½). A site is named by the metals about its O in the perfect film. A vacancy's site is the O's place that is left over when all O are matched to those by the least movement. The vacancy was relaxed at every O, and again with each near O halfway into it. Further starts came from a learned potential, which relaxed nine hard shakes at every O, and annealed the 16 lowest sites for 16 ps at up to 900 K. The neutral vacancy was relaxed at every O and about the lowest ionised forms, with metals drawn together, but had no anneal of its own, which may raise the level. A neutral form counts only if it keeps its electrons, though one that gives them to the conduction band may lie lower. A minimum or a hop wasn't kept if its atoms that move over 0.5 Å (16 or more, for a neutral form) form a chain across the cell, and so join their own images. A glass can relax for good when it's disturbed. So at low or limiting minima the defect was undone and the film relaxed, and any gain of over 0.05 eV was added back there, and at each minimum that is nearer to that film than to the first. That test can miss a gain, so a low site may still owe some of its depth to one. It can also find a gain that a form hadn't taken, which puts that form too high. A vacancy's O was put back in its own place and in other holes, 24 of them for the lowest sites. A minimum's chain across the cell was counted from the first film. But once the search had ended, up to two refused minima of charge +2 were tested further, if they lay over 0.05 eV under the lowest and had no chain as counted from a film that had relaxed for good. Each was kept if it stayed that low after more tests for a gain, and also after allowing for its change against plain vacancies in a cell four times as large. A gain that those tests found was also added back at any kept minimum that is nearer to its film than to every earlier one. The table's energies are r²SCAN single points at 540 eV on the search's structures. An O's lowest minimum may also be one that the search for hops came upon, and the low sites were searched hardest. The cell's lowest were relaxed again at 540 eV. A linear fit of ours, of the hybrids' energies to interatomic distances, then picked any further minima of charge +2 that a hybrid might put under the lowest, and up to three of those were converged too. One was passed over if it lay in another relaxed film, or if its own or a neighbour's undoing showed a gain in r²SCAN, or by that fit one of over half its depth in a hybrid. No value is the fit's. A formation energy has the Fermi level at the same method's conduction edge, with the atoms at rest, counts O from ½O₂ and H from ½H₂, and has Kumagai and Oba's correction for a charge's images, as the mean over the cell's converged structures at that charge. The level is the Fermi level at which the lowest forms that were found at the two charges tie, wherever they lie in the cell. It's counted from that edge, so one in the gap is negative. Lengths, charges and harmonic wavenumbers are r²SCAN's. In, Ga and Zn count as bonded to O within 2.65, 2.35 and 2.5 Å, and to H within 2.45, 2.2 and 2.25. A bond to O is broken or made if it passes that by 0.15 Å on both sides.", "film's_making": "The film is modelled by 8 cubic, periodic and stoichiometric cells of 180 atoms, with no surface and no hydrogen of their own. A learned potential cooled each from a melt, at 10 K/ps from 1,900 to 700 K, at no pressure. r²SCAN relaxed the cells to zero pressure, though a cube keeps a shear stress of about 1 GPa, and aged them: it put a vacancy (neutral, and +2) or a proton at each O, or a hydride beside each metal atom, relaxed, undid that and relaxed again, and kept any form that was over 0.04 eV lower with no O–O or metal–metal bond. A wider search can still find lower ones. A sputtered or ALD film isn't made so, and its structure may differ.", "known_errors": "In six cells of different compositions, r²SCAN's search for the ionised vacancy went on with more starts at every O, about 65% more hops and a longer anneal at 1,000 K, which lowered the lowest site in two, by 0.05 and 0.15 eV (2 and 10% of the long-range barrier). None of those cells was of lowered density. A minimum that is nearer to several relaxed films than to the first takes the greatest of their gains, which may be too much. At the search's own sites every method takes r²SCAN's gain, which the lowest has in about a third of the cells. Some of a site's depth in a hybrid may be a gain of the film's that r²SCAN lacks. The remaining tests were of defects at single sites in such films. Forms in five compositions were relaxed again in cells eight times as large, in r²SCAN at the lower cutoff and with no new search. Some bare vacancies then gave their electrons to the band, and fell by 0.4 to 1.5 eV (30% of r²SCAN's gap or more), so the small cell can hold forms that a film wouldn't. They were all three neutral ones whose filled level lay within 0.3 eV of the conduction edge, three of 13 from there to 0.7, and seven of nine at +1 within 0.6, but none of 13 deeper forms. With electrons kept at the defect, 39 levels moved by 0.05 eV (root mean square; 4% of that gap), and 81 formation energies by 0.06, but 20 others, in which more than five atoms move over 0.5 Å, by 0.18 (15%). At the same structures, 16 r²SCAN levels differed in VASP by 0.04 eV, and 40 formation energies by 0.07 (root mean squares; 3 and 5% of the gap). From each method's conduction edge, 29 levels lay on average 0.57 eV higher in r²SCAN than in the RPA with G₀W₀'s edge, and 0.40 higher in HSE06 (19 and 14% of G₀W₀'s gap). DD-PBE0's and HISS's differed from the RPA's by 2 and 5% of it (root mean squares), though their gaps are 17% wider.", "lab_check": "We found no measured thermodynamic level or formation energy of this defect in an amorphous film, so those and their trends with composition are unchecked. In crystalline ZnO, each method makes the vacancy deep, with no stable +1 charge, as is observed. Its filled level's depth there was 32% (1.0 eV) less than its absorption peak's energy in HSE06, which misses our bar of 0.8 eV, and 9 to 11% less in DD-PBE0 and HISS. With no bar set, 53 neutral vacancies' filled levels in amorphous InGaZnO₄ were compared with the mean optical depths of states in two sorts of transistor, which were put down to vacancies only by comparison with DFT. On average HSE06's were 17 and 31% too shallow, DD-PBE0's 36 and 13% too deep, and HISS's within 15%. HSE06's gap of amorphous InGaZnO₄ is 21% under measured ones, and DD-PBE0's and HISS's are 8 to 9% over.", "cell": {"name": "cell 2", "atoms": "In36 Ga36 O108", "side_Å": 13.21, "film's_density_g/cm³": 6.02, "defects_per_cm³": "4e+20"}, "table_in_r²SCAN": {"columns": "the O that was taken out and its metals; after a plain relaxation, the O whose place is vacant, the furthest move of an atom in Å and the energy; and the energy of the lowest minimum that was found with the first O's place vacant. Energies are in eV, over the table's lowest.", "rows": ["72 In3Ga 72 0.6 1.86 1.25", "73 Ga3 73 1.0 0.83 0.83", "74 In3Ga 74 0.5 1.40 1.32", "75 InGa3 75 1.4 1.98 1.98", "76 In3Ga 76 0.7 3.20 2.56", "77 In2Ga 77 0.9 1.39 1.39", "78 InGa2 78 1.6 1.46 1.32", "79 In2Ga2 79 0.8 2.28 1.79", "80 InGa2 80 1.4 2.08 2.08", "81 In2Ga 125 2.5 1.31 1.51", "82 In3Ga 82 1.1 2.16 1.91", "83 In2Ga 83 0.6 1.59 1.59", "84 Ga3 84 1.3 2.64 2.64", "85 Ga3 85 0.7 1.81 1.78", "86 In2Ga 152 2.6 0.81 2.93", "87 In3 87 0.6 2.58 2.58", "88 In2Ga 157 2.5 0.82 none", "89 In2Ga 89 0.6 2.36 1.33", "90 In2Ga 90 1.1 2.85 2.41", "91 In2Ga2 91 1.2 1.73 1.42", "92 InGa2 139 2.0 0.06 0.80", "93 In2Ga2 157 1.8 0.82 none", "94 In3 94 0.6 1.47 1.39", "95 InGa2 95 0.9 3.06 3.02", "96 In3Ga 131 2.2 0.99 1.62", "97 InGa3 97 1.0 1.37 0.65", "98 InGa2 98 1.0 1.17 1.17", "99 In2Ga 99 0.7 1.94 1.06", "100 Ga3 100 1.1 1.73 1.53", "101 In2Ga 101 1.3 1.76 1.76", "102 InGa2 102 1.0 2.50 2.13", "103 In2Ga 103 1.2 0.79 0.68", "104 In3 104 0.8 2.03 2.03", "105 In2Ga2 105 1.2 0.69 0.11", "106 In2Ga 106 1.1 2.48 2.48", "107 Ga3 107 1.2 2.49 2.49", "108 In2Ga2 108 1.1 0.90 0.14", "109 In2Ga2 109 0.7 0.83 0.24", "110 In3Ga 110 0.5 1.70 1.52", "111 In2Ga 111 1.0 2.39 2.39", "112 In3Ga 112 0.9 2.04 2.04", "113 In2Ga 128 1.8 1.52 1.76", "114 In3Ga 114 0.6 2.21 2.00", "115 In2Ga 115 1.3 1.02 0.98", "116 In2Ga 116 1.5 1.23 1.13", "117 InGa2 117 0.9 1.97 1.97", "118 Ga3 165 2.1 0.34 0.79", "119 In2Ga2 119 0.8 1.78 1.23", "120 In2Ga 120 1.3 1.60 1.60", "121 InGa2 165 1.7 0.26 none", "122 In3 122 0.4 1.93 1.78", "123 In2Ga 123 0.4 1.32 1.16", "124 InGa2 124 1.0 0.80 0.80", "125 In2Ga2 125 0.7 1.31 1.31", "126 In2Ga 126 1.5 0.16 0.13", "127 InGa2 127 0.9 1.37 1.36", "128 In2Ga 128 0.9 0.76 0.58", "129 Ga3 129 0.7 3.29 3.29", "130 Ga3 130 1.1 0.83 0.41", "131 In3Ga 131 1.1 0.99 0.78", "132 In2Ga 157 2.9 0.77 2.67", "133 InGa2 137 2.5 1.08 none", "134 In2Ga 134 1.2 0.87 0.82", "135 In3Ga 135 0.7 0.82 0.67", "136 In2Ga 128 1.9 0.85 0.75", "137 InGa3 137 0.7 1.08 1.02", "138 In2Ga2 175 2.2 0.62 none", "139 InGa2 139 0.9 0.06 0.00", "140 In2Ga 140 1.0 1.93 1.69", "141 In2Ga2 141 0.5 0.71 0.14", "142 Ga3 142 1.3 2.07 2.07", "143 In2Ga2 143 0.9 1.31 1.31", "144 In2Ga2 144 0.8 2.06 1.40", "145 In2Ga 145 0.8 1.66 1.66", "146 In2Ga2 146 0.8 2.74 2.17", "147 In3Ga 147 1.1 1.47 1.47", "149 In2Ga2 149 1.2 1.08 0.82", "150 In2Ga 163 1.9 0.35 none", "151 In2Ga 105 1.5 0.69 0.74", "152 In3 152 1.3 0.81 0.81", "153 In2Ga 153 0.9 0.79 0.79", "154 InGa2 154 0.5 1.43 1.43", "155 In2Ga2 155 0.6 2.20 2.20", "156 In2Ga 156 0.9 0.87 0.75", "157 In2Ga2 157 0.8 0.82 0.74", "158 In3Ga 158 1.1 2.23 2.03", "159 In3Ga 159 0.8 2.01 1.73", "160 In3Ga 160 1.1 1.27 1.27", "161 In2Ga2 161 0.8 1.86 1.86", "162 In2Ga2 162 0.4 1.09 1.05", "163 In3Ga 163 1.4 0.08 0.01", "164 In3Ga 164 1.0 2.28 2.28", "165 InGa2 165 0.8 0.34 0.09", "166 In3Ga 166 1.0 2.20 2.07", "167 In2Ga 167 0.8 2.26 2.26", "168 In2Ga2 128 1.9 1.06 1.47", "169 In3Ga 119 2.5 1.23 none", "170 In2Ga 170 0.9 1.45 1.43", "171 InGa2 171 0.8 1.29 0.55", "172 In2Ga2 172 1.3 0.32 0.32", "173 In2Ga 173 0.8 2.08 2.08", "174 In2Ga 124 2.4 0.80 2.79", "175 In3Ga 175 0.9 0.62 0.38", "176 InGa3 176 0.7 2.21 2.21", "177 In2Ga 128 2.2 0.75 none", "178 InGa2 178 1.0 3.05 3.05", "179 In3Ga 179 0.6 2.52 2.47"], "after_a_plain_relaxation": {"mean_eV": 1.47, "standard_deviation_eV": 0.75, "mean_by_metals_eV": {"In2Ga2": "1.31 at 20 sites", "In2Ga": "1.34 at 33 sites", "InGa2": "1.37 at 16 sites", "InGa3": "1.66 at 4 sites", "In3Ga": "1.66 at 20 sites", "In3": "1.76 at 5 sites", "Ga3": "1.78 at 9 sites"}}}, "O_whose_plain_relaxation_failed_or_spanned_the_cell": {"In2Ga": 1}, "cell's_gap_eV": {"r²SCAN": 1.57, "HSE06": 2.59, "DD-PBE0": 3.52, "HISS": 3.54, "HSE06, relaxed": 2.65}, "lowest_at_charge_+2": [{"site": "O 139 (InGa2)", "its_metals_in_the_perfect_film_(and_how_many_O_each_has)": "Ga at 1.81 Å (4 O), Ga at 1.92 Å (5 O), In at 2.32 Å (6 O)", "film's_change": {"furthest_move": "O by 1.46 Å", "move_over_0.5_Å": "15 O, 3 Ga and 2 In", "bonds_broken": "7 In–O and 2 Ga–O", "bonds_made": "10 In–O and 5 Ga–O"}, "atoms_within_3.5_Å_xyz": "O -0.84 -1.32 0.33; Ga -1.66 0.31 -0.06; O 1.06 0.64 -1.23; O -1.07 1.44 1.25; Ga 1.31 1.94 0.00; In 0.95 -2.04 1.13; O 2.08 1.10 1.41; O -1.90 0.35 -2.00; In -0.03 0.32 -2.96; O 2.69 -1.51 0.11; O 0.01 3.24 -0.18; Ga -1.29 -2.94 -0.56; In 2.85 -0.43 -1.88; O 0.40 -3.28 -1.07; Ga 1.55 0.62 3.06", "formation_energy_eV": {"r²SCAN": 1.93}, "notes": ["Here or in a minimum beside it the film itself has relaxed for good, for which 0.36 eV, from the search, was added to every method's energy."]}, {"site": "O 163 (In3Ga)", "its_metals_in_the_perfect_film_(and_how_many_O_each_has)": "Ga at 2.09 Å (5 O), In at 2.13 Å (6 O), In at 2.14 Å (5 O), In at 2.32 Å (6 O)", "film's_change": {"furthest_move": "In by 1.44 Å", "move_over_0.5_Å": "2 In and 3 O", "bonds_broken": "4 In–O", "bonds_made": "5 In–O and 2 Ga–O"}, "atoms_within_3.5_Å_xyz": "O -0.97 0.93 0.92; In 1.33 -1.43 0.95; Ga 0.58 1.67 1.59; In -2.07 -0.95 0.86; O 1.84 0.38 1.91; O -0.56 -1.69 2.11; O 1.64 1.42 -1.73; O 2.81 -0.76 -0.54; O -0.80 -0.27 -2.93; Ga -2.37 2.07 0.25; O 0.77 -3.14 -0.03; O 0.86 3.17 0.48; O -3.37 0.49 -0.05; O -1.65 2.61 -1.44; O -2.47 -2.25 -0.72", "formation_energy_eV": {"r²SCAN": 1.94, "DD-PBE0": 3.22, "HISS": 3.74, "HSE06, relaxed": 2.4}}, {"site": "O 126 (In2Ga)", "its_metals_in_the_perfect_film_(and_how_many_O_each_has)": "Ga at 1.88 Å (5 O), In at 2.09 Å (5 O), In at 2.15 Å (6 O)", "film's_change": {"furthest_move": "In by 1.53 Å", "move_over_0.5_Å": "1 In and 3 O", "bonds_broken": "3 In–O", "bonds_made": "5 In–O and 2 Ga–O"}, "atoms_within_3.5_Å_xyz": "Ga 1.03 1.93 0.58; In 1.55 -1.54 1.04; O 1.76 0.56 1.69; O 0.75 -2.45 -0.62; O -0.67 2.59 0.83; O 1.63 2.04 -1.15; O -0.07 -2.00 2.44; O -3.15 0.52 0.32; O -0.10 -0.66 -3.30; O -1.61 0.59 2.96; O 3.40 -0.63 0.12; In -2.43 2.48 -0.25", "formation_energy_eV": {"r²SCAN": 2.06, "HSE06": 2.13, "DD-PBE0": 2.93, "HISS": 3.01, "HSE06, relaxed": 2.25}, "notes": ["The fit picked this site."]}, {"site": "O 126 (In2Ga)", "its_metals_in_the_perfect_film_(and_how_many_O_each_has)": "Ga at 1.88 Å (5 O), In at 2.09 Å (5 O), In at 2.15 Å (6 O)", "film's_change": {"furthest_move": "In by 1.52 Å", "move_over_0.5_Å": "1 In and 2 O", "bonds_broken": "2 In–O", "bonds_made": "4 In–O"}, "atoms_within_3.5_Å_xyz": "Ga 0.99 1.93 0.65; In 1.51 -1.52 1.07; O 1.74 0.57 1.73; O 0.74 -2.43 -0.61; O 1.59 2.05 -1.08; O -0.69 2.65 0.88; O -0.14 -1.98 2.42; O -3.17 0.53 0.33; O -0.11 -0.68 -3.31; O -1.61 0.58 2.95; O 3.37 -0.62 0.14; In -2.43 2.50 -0.22; In -3.12 -0.53 -1.49", "formation_energy_eV": {"r²SCAN": 2.09, "HSE06": 2.13, "DD-PBE0": 2.92, "HISS": 2.91, "HSE06, relaxed": 2.25}, "notes": ["The fit picked this site."]}], "lowest_at_charge_0,_from_226_starts": [{"site": "O 175 (In3Ga)", "trapped_electrons": {"of_the_highest_filled_level": "In with 4 O has 15% (and gains 0.51 e), In with 5 O has 11% (and gains 0.34 e), In with 5 O has 8% (and gains 0.23 e)", "closest_of_those_metals": "In–In at 2.85 Å, against 3.02 in the perfect film"}, "film's_change": {"furthest_move": "O by 0.31 Å"}, "formation_energy_eV": {"r²SCAN": 2.75, "HSE06": 2.54, "DD-PBE0": 2.62, "HISS": 3.03, "HSE06, relaxed": 2.56}}, {"site": "O 104 (In3)", "trapped_electrons": {"of_the_highest_filled_level": "In with 4 O has 16% (and gains 0.69 e), In with 4 O has 13% (and gains 0.44 e)", "closest_of_those_metals": "In–In at 2.90 Å, against 4.00 in the perfect film"}, "film's_change": {"furthest_move": "In by 1.10 Å", "move_over_0.5_Å": "1 In", "bonds_broken": "2 In–O and 1 Ga–O", "bonds_made": "1 In–O"}, "atoms_within_3.5_Å_xyz": "In -0.66 -0.99 0.24; In 1.95 0.20 -0.24; In -0.74 1.78 -0.89; O -1.10 -0.22 2.19; O -0.29 0.50 -2.77; O 0.53 -2.49 -1.32; O 1.37 2.20 -1.25; O -1.35 2.45 0.96; O -2.15 -2.06 -0.82; O -0.71 -2.85 1.15; O -2.61 0.89 -1.60; Ga 0.42 -1.32 -2.88; O 2.11 -0.33 -2.44; O 2.00 -0.16 2.64; Ga 0.35 -0.51 3.30; Ga -2.27 1.30 2.21", "formation_energy_eV": {"r²SCAN": 2.91, "HSE06": 2.56, "DD-PBE0": 2.59, "HISS": 2.8, "HSE06, relaxed": 2.57}}], "level_(+2/0)_from_the_conduction_edge_eV": {"r²SCAN": 0.41, "HSE06": 0.21, "DD-PBE0": -0.17, "HISS": -0.06, "HSE06, relaxed": 0.15}, "methods_agree_on_its_sign": false, "notes": ["In the search, the defect was undone at 69 minima of charge +2, and gains of up to 0.57 eV were added back at 86 of all 496.", "Of the minima that the fit picked, 3 were converged and kept; 3 were passed over for a likely gain of the film's, which wasn't added back."], "run_times": ["rough r²SCAN relaxations of a search, in our DFT code, 128 runs (179 atoms): 278 to 2,402 s each on 4 vCPUs (AMD EPYC, Intel Xeon).", "relaxations with a learned potential, and not DFT, 2 runs (179 atoms): 86 to 96 s each on one shared H100.", "anneals by molecular dynamics, and relaxations with a learned potential, and not DFT, 2 runs (179 atoms): 142 to 241 s each on one shared H100.", "r²SCAN single points at the search's sites, with the search for lower states, in our DFT code, 7 runs (179 atoms): 68 to 163 s each on one H100.", "r²SCAN relaxation and single point, in our DFT code, 13 runs (179 to 180 atoms): 189 to 914 s each on 8 vCPUs (AMD EPYC, Intel Xeon).", "single points in HSE06, DD-PBE0, HISS, with the search for lower states, in our DFT code, 18 runs (179 atoms): 41 to 73 s each on one H100.", "HSE06 relaxation and single point, in our DFT code, 12 runs (179 atoms): 21 to 40 s each on one H100.", "single points in HSE06, DD-PBE0, HISS, with the search for lower states, in our DFT code (180 atoms): 56 s on one H200.", "HSE06 relaxation and single point, in our DFT code (180 atoms): 21 s on one H200.", "rough r²SCAN relaxations of a search, in our DFT code (180 atoms): 43 s on 8 vCPUs (AMD EPYC).", "single points in r²SCAN, HSE06, DD-PBE0, HISS, with the search for lower states, in our DFT code (180 atoms): 158 s on one H200.", "single points in HSE06, with the search for lower states, in our DFT code (180 atoms): 37 s on one H200.", "the whole cell's rough r²SCAN force constants, by finite differences, in our DFT code, 16 runs (179 atoms): 143 to 267 s each on one H100.", "r²SCAN saddle search and single point, in our DFT code, 6 runs (179 atoms): 220 to 403 s each on 8 vCPUs (AMD EPYC, Intel Xeon).", "HSE06 saddle search and single point, in our DFT code, 6 runs (179 atoms): 36 to 78 s each on one H100.", "the molecule O₂ in each method, in our DFT code (2 atoms): 256 s on 8 vCPUs (AMD EPYC)."]}